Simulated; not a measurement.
{"formula": "Mg3V2O8", "space_group": "R-3m", "property": "point defect", "of": {"defect": "V on Mg's site"}, "method": {"name": "HSE06 supercell at one k-point, with the atoms held where r²SCAN left them after a search in PBEsol, and corrected for its size", "program": "VASP 6.6.1, with our DFT code for the band gap and the permittivities, and pydefect 0.10.1 for the correction"}, "notes": ["Charges from +3 to −3 were calculated, in a supercell of 78 atoms whose images lie 9.8 Å apart. There, at one mean-value k-point, away from Γ, VASP relaxed 36 defect structures with PBEsol, and then, with r²SCAN, the best at each charge that the defect held. A relaxation stops, often at its first step in the second functional, once it is predicted to gain under 4 meV more in the first or 8 meV in the second, and that gain is counted. One that runs out of steps may have up to 50 meV left. The size correction (after Kumagai and Oba) uses a static permittivity of 8.4 to 9.3 by axis.", "VASP then ran HSE06 on five of the defect's structures and on the perfect cell, with the atoms held. Those are the states that were stable in r²SCAN or might become so, with any other spin that lay lowest in PBEsol but that neither of the two could hold, and the hybrid hasn't tested any other charge. The valence-band top is the perfect cell's highest level, moved by r²SCAN's step from its k-point to the true top, and the gap of 5.0 eV is HSE06's by our DFT code.", "Only the nearest neighbours are listed, so longer bonds may be left out.", "The remaining notes are on the crystal's structure and ground state.", "In our tests on thirteen oxides of pentavalent V, the gap in r²SCAN was from 13% narrower than the measured one to 30% wider, and more often wider."], "caution": "Some of these results are doubtful; see the notes after them.", "structure": {"cell": {"a": 5.992, "c": 13.728}, "sites": [["Mg", "9d", 0.5, 0, 0.5], ["V", "6c", 0, 0, 0.3759], ["O", "6c", 0, 0, 0.2445], ["O", "18h", 0.154, 0.846, 0.5824]], "relaxed_in": "r²SCAN", "starting_structure": "a calculated one from the Materials Project"}, "values": {"host_band_gap_eV": 4.98, "stable_charges": [3, 2, 1, 0], "further_charges_may_be_stable": true, "transition_levels": [{"charges": "+3/+2", "above_valence_band_eV": 0.05, "below_conduction_band_eV": 4.93}, {"charges": "+2/+1", "above_valence_band_eV": 1.6, "below_conduction_band_eV": 3.38}, {"charges": "+1/0", "above_valence_band_eV": 3.46, "below_conduction_band_eV": 1.51}]}, "ground_state": {"method": "r²SCAN", "program": "our DFT code", "energy_above_hull_meV_per_atom": 19, "magnetic_order": "none"}, "notes_on_the_results": {"notes": ["A charge of −3 isn't counted, since its last carriers are probably the band's own, which only so small a cell holds near the defect.", "As the Fermi level rises through the gap, the defect's charge seems to go from +3 to +2, then +1, then 0, then −3. (+3/+2) lies 0.05 eV above the valence-band top and 4.93 eV below the conduction-band bottom. (+2/+1) lies 1.60 eV above the valence-band top and 3.38 eV below the conduction-band bottom. (+1/0) lies 3.46 eV above the valence-band top and 1.51 eV below the conduction-band bottom. (0/−3) isn't settled: at a charge of −1, a further hole may well be held like the one before it, but this method can't show by how much. The charge of 0 may not be stable at all, since the state at a charge of −2 may lie lower.", "Counting from the valence-band top, the study from r²SCAN's energies, in the same gap, has (+3/+2) at 0.64 eV; (+2/+1) at 1.94 eV; (+1/0) at 3.16 eV.", "At a charge of +3, it has 6 O at 1.88 to 1.90 Å, where Mg had 6 O at 2.03 to 2.13 Å. At a charge of +2, with one unpaired electron and 88% of the atoms' spin on one V, it has 6 O at 1.95 Å, where Mg had 6 O at 2.03 to 2.13 Å. At a charge of +1, with two unpaired electrons and 89% of the atoms' spin on one V, it has 6 O at 2.00 to 2.03 Å, where Mg had 6 O at 2.03 to 2.13 Å. At a charge of 0, with three unpaired electrons and 72% of the atoms' spin on one V, it has 6 O at 2.05 Å, where Mg had 6 O at 2.03 to 2.13 Å. At a charge of −3, with four unpaired electrons and 89% of the atoms' spin on five V, it has 6 O at 2.02 Å, where Mg had 6 O at 2.03 to 2.13 Å.", "At a charge of −3, HSE06 leaves a force of 2.7 eV/Å, net of any in the perfect cell, on an atom, so that state might gain up to some tenths of an eV by relaxing.", "Where V has a partly filled d or f shell, its levels are less sure, since its structures and spins come from semilocal functionals, and a hybrid too can misplace such a shell. That near the valence-band top, and at so high a charge, (+3/+2) may not lie in the gap at all, given the error of the correction for the cell's size.", "These further numbers aren't settled. By HSE06's own states, at +3, +2, +1, 0 and −3, (0/−3) lies 0.29 eV below the conduction-band bottom.", "In the study in r²SCAN, the last hole at a charge of +3 is bound hardly more deeply, if at all, than one that traps itself in the perfect crystal, which gains 0.52 eV with its self-interaction avoided. So it may belong or pass to the host, and that charge may not be stable. In such a compound of V, HSE06's gap may be too wide as well as too narrow, and the levels' depths err with it.", "The remaining notes are on the crystal's structure and ground state.", "The crystal lies 19 meV per atom above another structure of this formula, one from the Materials Project in space group Cmce."], "on_the_method": {"known_error": "This sort of defect wasn't checked systematically, but donors' levels deeper than 0.1 eV were 0.3 eV from measured ones on average, and anion vacancies' 0.5 eV."}}, "run_times": {"this_property": ["Our DFT code, r²SCAN single point (13 atoms, 4×4×4 k-mesh): 5 s on 4 vCPUs (AMD EPYC).", "Our DFT code, HSE06 single point with band energies (13 atoms, 50 k-points, bands at 4 k-points): 32 s on 16 vCPUs (AMD EPYC).", "Our DFT code, r²SCAN single point with band energies (13 atoms, 5×5×5 k-mesh, bands at 4 k-points): 6 s on 4 vCPUs (AMD EPYC).", "Our DFT code, r²SCAN DFPT Γ-point phonons, permittivity and Born charges with their ground state (13 atoms, 4×4×4 k-mesh, further k-points of its own for the field's response): 18 s on 16 vCPUs (AMD EPYC).", "pydefect, finite-size charge corrections, 43 runs: 2 to 5 s each on 4 vCPUs, summing to 1.9 min.", "Its runs, timed or not, include those on the perfect crystal, and the semilocal search for the defect's structures."]}}